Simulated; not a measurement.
{"capacitor": "A film of polar (Pca2₁) Hf₀.₅Zr₀.₅O₂ (001), 8 cation planes thick, at the polar bulk's lattice, between O-ended IrO₂(100) electrodes, with 1/2 O removed for each outermost cation at the top face", "model": "It's a periodic stack at 0 K, which starts as one domain with abrupt, coherent interfaces, though the search may move their outermost anions. One slab of the electrode joins the film's top to the next image's bottom, which shorts the capacitor. The cell's area is 79.2 Å², each plane has 6 of the film's cations, and the electrodes are strained onto it. The alloy is one ordered arrangement, with the same composition in every layer, so its gap can differ from a random alloy's. Unless a change is named, the film starts stoichiometric, with each face ending in half of a plane of O, one for each outermost cation. Polarisation is counted from the cubic fluorite's, with every O kept between its two planes of cations.", "method": "Plane-wave PAW DFT in VASP 6.6.1 at 520 eV, with 2 irreducible k-points, Gaussian smearing of 0.15 eV and no spin. For each face the learned potential PET-MAD proposed structures, from a basin-hopping search of the registry and the outermost atoms' places, at one orientation of the electrode. Where it found several low ones, they were ranked by three DFT steps each, in a film of 6 cation planes whose middle was held as in the bulk. The whole stack's atoms and its third cell vector were then relaxed in r²SCAN+rVV10, with PET-MAD proposing the steps. Every other method is a single point on that structure. A barrier is the distance from the Fermi level to the film's band edge, extrapolated to its outermost cations along the straight line of the electrostatic potential at its middle's atoms, whose slope is the field. In a polar (001) fluorite that line is fitted with a tail from each face, which falls to 31% a plane, so its field is the one that the middle would have without the faces' distortions. r²SCAN+rVV10's edges are those of a crystal that repeats the film's middle, on a Γ-centred mesh and without spin–orbit coupling. Each other method's edges are those, moved by its difference from r²SCAN+rVV10 in the bulk. r²SCAN+rVV10, PBEsol, LDA and RPBE, whose gaps are too small, are each self-consistent in the whole stack, as is TASK, whose gap is wider. The values with HSE06's edges keep r²SCAN+rVV10's potential and Fermi level in the stack. The polarisation is the Berry phase of the crystal that repeats the middle, and the displacement field adds the electrons' response to the film's field, by PBEsol's optical permittivity. A layer's offset is null where it lacks a fifth or more of the bulk's anions. A contact is a pair within 1.2 times the sum of its covalent radii, and isn't a bond where anions lie between two metals.", "known_errors": "These ideal interfaces miss our marks against measured ones, which are rough, oxidised and full of defects. Our 52 barriers with HSE06's edges are a mean of 0.6 eV (28%) off, counting three that we couldn't calculate as wholly wrong, and their changes between electrodes 0.47 eV (94%), with 71% of signs right. In GaN the Fermi level always came out too near the valence band, by up to 1.2 eV. In our own tests, HSE06 in the whole stack differed from its edges alone by a mean of 0.15 eV, and by up to 0.7 (25%). An electrode twice as thick moved two stacks' barriers by up to 0.07 eV (3%), and Quantum ESPRESSO matched VASP's PBEsol barriers to a mean of 0.01 eV (under 1%). The barriers' changes on switching also miss our mark. Eight are a mean of 0.7 eV (130%) from measured ones, which is worse than guessing no change. SrRuO₃'s screening length on BaTiO₃ is 2.1 and 3.4 times two measured ones. An electrode twice as thick moved two stacks' changes by 0.05 eV (14 and 10%). The four built-in voltages that we checked against measurements were a mean of 1.3 V (about 190%) off, and two had the wrong sign. These energies have no measured values to be checked against. Faces of nearly the same energy can have very different barriers, and the search can miss a lower one. Between HfO₂, Hf₀.₅Zr₀.₅O₂ and ZrO₂ on one electrode, beyond the usual shift between those films, 30% of the barriers differed by over 0.25 eV (14% of their mean), and the worst by 2.5 eV, which can reverse the change on switching. So such a difference may come from the face that was found, and not from the film or electrode.", "numerical_checks": {"polarised_upwards": "The relaxation took 9 DFT points, and left a largest force of 0.024 eV/Å. With the faces' tails fitted, r²SCAN+rVV10's voltage across the film, as the top's barrier less the bottom's, is -1.87 V, where a plain line gives -1.78. A single point with spin, repeated with a tighter tolerance as it hadn't settled, ended with moments of up to 0.54 µB, on Ir, and an energy 0.095 eV a cell lower. A finer k-mesh moves PBEsol's barriers by up to 0.008 eV (0.2% of its gap), and the voltage across the film from -1.720 to -1.709 V (by 1%). Spin moves r²SCAN+rVV10's barriers by up to 0.025 eV (0.6% of its gap), and the voltage across the film from -1.868 to -1.855 V (by 1%).", "polarised_downwards": "The relaxation took 6 DFT points, and left a largest force of 0.018 eV/Å. With the faces' tails fitted, r²SCAN+rVV10's voltage across the film, as the top's barrier less the bottom's, is 0.96 V, where a plain line gives 0.76. A single point with spin ended with moments of up to 0.44 µB, on Ir, and an energy 0.055 eV a cell lower. A finer k-mesh moves PBEsol's barriers by up to 0.006 eV (0.1% of its gap), and the voltage across the film from 0.916 to 0.918 V (by 0%). Spin moves r²SCAN+rVV10's barriers by up to 0.014 eV (0.3% of its gap), and the voltage across the film from 0.957 to 0.971 V (by 1%)."}, "the_film's_bulk": {"lattice": "stress-free", "atoms_in_its_cell": 12, "that_cell's_r²SCAN+rVV10_edges_A": [5.245, 5.035, 5.057], "angles_deg": [90.0, 90.0, 90.0], "gaps_eV": {"r²SCAN+rVV10": 4.59, "PBEsol": 4.03, "LDA": 3.97, "RPBE": 4.14, "TASK": 5.33, "HSE06": 5.75}, "the_polar_phase's_r²SCAN+rVV10_polarisation_across_the_film_uC_per_cm2": 54.7, "its_PBEsol_optical_permittivity": 5.22}, "the_electrodes": {"crystal": "rutile IrO₂", "face": "O-ended IrO₂(100)", "r²SCAN+rVV10_bulk_a_b_c_A": [4.493, 4.493, 3.176], "principal_strains_to_fit_the_film_percent": [-2.9, -4.7], "atomic_planes": 15, "atoms_in_its_first_plane": {"O": 6}}, "on_switching": {"about": "Each polarity has its own lowest interfaces, so these include any change in their bonding or registry, which a real electrode may not follow. The effective screening length is ε₀ times the barrier's change over the displacement field's, and is negative where that bonding outweighs the imperfect screening.", "the_bottom_electrode": {"electron_barrier_with_the_polarisation_pointing_away_less_towards_it_eV": {"r²SCAN+rVV10": 2.2, "PBEsol": 2.04, "LDA": 2.03, "RPBE": 2.04, "TASK": 2.35, "the_methods_agree_in_sign": "yes", "PBEsol_on_a_finer_k-mesh": 2.04, "r²SCAN+rVV10_with_spin": 2.19}, "r²SCAN+rVV10_effective_screening_length_A": 0.277}, "the_top_electrode": {"electron_barrier_with_the_polarisation_pointing_away_less_towards_it_eV": {"r²SCAN+rVV10": 0.63, "PBEsol": 0.6, "LDA": 0.61, "RPBE": 0.59, "TASK": 0.66, "the_methods_agree_in_sign": "yes", "PBEsol_on_a_finer_k-mesh": 0.59, "r²SCAN+rVV10_with_spin": 0.64}, "r²SCAN+rVV10_effective_screening_length_A": 0.079}, "built-in_voltage_as_the_top's_electron_barrier_less_the_bottom's_interpolated_to_no_displacement_field_V": {"r²SCAN+rVV10": -0.78, "PBEsol": -0.7, "LDA": -0.7, "RPBE": -0.71, "TASK": -0.87, "the_methods_agree_in_sign": "yes"}, "mean_of_the_two_electron_barriers_upwards_less_downwards_eV": {"r²SCAN+rVV10": 0.79, "PBEsol": 0.72, "LDA": 0.71, "RPBE": 0.72, "TASK": 0.85, "the_methods_agree_in_sign": "yes"}, "energy_polarised_upwards_less_downwards_J_per_m2": {"r²SCAN+rVV10": 0.27, "PBEsol": 0.15, "LDA": 0.17, "RPBE": 0.13, "the_methods_agree_in_sign": "yes", "PBEsol_on_a_finer_k-mesh": 0.15, "r²SCAN+rVV10_with_spin": 0.26}, "r²SCAN+rVV10_voltage_on_the_top_electrode_that_would_make_both_equally_stable_to_first_order_V": -0.39}, "what_the_change_does": {"about": "These are against the same capacitor with no change. The changed face was searched afresh, so they include any change in its reconstruction or registry, which can outweigh a small change's own effect. The O goes to O₂ at 0 K, with no zero-point energy or correction of the molecule's binding.", "without_the_change": "It stays polar, with 58% of the bulk's polarisation across its middle, though at a face it became distorted.", "polarised_upwards": {"outcome": "It stays polar, with 58% of the bulk's polarisation across its middle, though at a face it became distorted.", "shift_of_the_top's_electron_barrier_eV": {"r²SCAN+rVV10": -0.02, "PBEsol": -0.01, "LDA": -0.02, "RPBE": -0.02, "TASK": -0.05, "the_methods_agree_in_sign": "too close to tell"}, "energy_of_the_change_eV_for_each_atom_removed": {"r²SCAN+rVV10": 3.1, "PBEsol": 2.92, "LDA": 3.39, "RPBE": 2.29, "the_methods_agree_in_sign": "yes", "PBEsol_on_a_finer_k-mesh": 2.92, "r²SCAN+rVV10_with_spin": 3.11}}, "polarised_downwards": {"outcome": "It stays polar, with 83% of the bulk's polarisation across its middle.", "shift_of_the_top's_electron_barrier_eV": {"r²SCAN+rVV10": -1.2, "PBEsol": -1.08, "LDA": -1.07, "RPBE": -1.09, "TASK": -1.33, "the_methods_agree_in_sign": "yes"}, "energy_of_the_change_eV_for_each_atom_removed": {"r²SCAN+rVV10": 2.66, "PBEsol": 2.67, "LDA": 3.1, "RPBE": 2.08, "the_methods_agree_in_sign": "yes", "PBEsol_on_a_finer_k-mesh": 2.68, "r²SCAN+rVV10_with_spin": 2.68}}}, "polarised_upwards": {"outcome": "It stays polar, with 58% of the bulk's polarisation across its middle, though at a face it became distorted.", "between_the_outermost_cation_planes_A": 17.73, "barriers_at_the_bottom_and_top_eV": {"HSE06's edges on r²SCAN+rVV10's line-up": {"for_electrons": [4.07, 2.2], "for_holes": [1.69, 3.56]}, "r²SCAN+rVV10": {"for_electrons": [3.65, 1.78], "for_holes": [0.95, 2.82]}, "PBEsol": {"for_electrons": [3.14, 1.42], "for_holes": [0.9, 2.62]}, "LDA": {"for_electrons": [3.09, 1.36], "for_holes": [0.89, 2.62]}, "RPBE": {"for_electrons": [3.24, 1.51], "for_holes": [0.91, 2.63]}, "TASK": {"for_electrons": [4.24, 2.21], "for_holes": [1.09, 3.12]}, "PBEsol_on_a_finer_k-mesh": {"for_electrons": [3.13, 1.42], "for_holes": [0.9, 2.61]}, "r²SCAN+rVV10_with_spin": {"for_electrons": [3.62, 1.77], "for_holes": [0.98, 2.83]}}, "upward_field_in_the_film_MV_per_cm": {"r²SCAN+rVV10": -10.5, "PBEsol": -9.7, "LDA": -9.7, "RPBE": -9.7, "TASK": -11.5}, "r²SCAN+rVV10_in_the_middle": {"upward_polarisation_of_its_structure_at_no_field_uC_per_cm2": 32.0, "upward_displacement_field_uC_per_cm2": 27.1, "strain_across_the_film_percent": 0.5}, "r²SCAN+rVV10_cation_planes_from_the_bottom": {"height_A": [0.0, 2.47, 5.08, 7.61, 10.16, 12.7, 15.25, 17.73], "cations'_offset_above_their_layer's_anions_A": [null, 0.1, 0.18, 0.18, 0.18, 0.18, 0.17, null], "that_offset_in_the_bulk_A": [0.29, 0.29, 0.29, 0.29, 0.29, 0.29, 0.29, 0.29], "states_at_the_Fermi_level_per_eV_and_cation": [0.051, 0.0031, 0.00038, 2.5e-05, 1.7e-05, 0.00016, 0.0025, 0.048], "nearest_phase_of_each_pair_of_neighbouring_layers": ["distorted", "polar upwards, but distorted", "polar upwards", "polar upwards", "polar upwards", "polar upwards", "polar upwards, but distorted"], "cations'_mean_Bader_charge_e": [2.65, 2.67, 2.67, 2.67, 2.67, 2.67, 2.66, 2.57]}, "r²SCAN+rVV10_interfaces": {"bottom": {"outermost_cations_to_the_electrode's_first_plane_A": 1.72, "that_plane's_buckling_A": 0.37, "outermost_non-metals'_heights_beyond_those_cations_A": {"O": [1.05, 1.15, 1.16, 1.21, 1.23, 1.5]}, "contacts_from_the_film_to_the_electrode": [{"pair": "O–Ir", "per_nm2": 7.6, "shortest_and_mean_A": [1.87, 1.95]}, {"pair": "Zr–O", "per_nm2": 5.0, "shortest_and_mean_A": [2.13, 2.36]}, {"pair": "Hf–O", "per_nm2": 6.3, "shortest_and_mean_A": [2.14, 2.39]}, {"pair": "Zr–Ir", "per_nm2": 7.6, "shortest_and_mean_A": [2.88, 3.38]}, {"pair": "Hf–Ir", "per_nm2": 6.3, "shortest_and_mean_A": [3.05, 3.22]}], "the_film_is_reconstructed_here": "Its atoms under the outermost cations lie up to 1.0 Å from the bulk's sites.", "Bader_charge_of_the_electrode's_nearer_half_e_per_nm2": -0.77, "outermost_non-metals'_mean_Bader_charges_e": {"O": -1.09}, "search": "PET-MAD relaxed 192 structures, and DFT tried 4. In J/m² over the chosen one they had 0.00, 0.00, 0.02, 0.09 in r²SCAN+rVV10, roughly, and 0.00, 0.00, 0.01, 0.06 on PET-MAD."}, "top": {"outermost_cations_to_the_electrode's_first_plane_A": 1.17, "that_plane's_buckling_A": 0.84, "outermost_non-metals'_heights_beyond_those_cations_A": {"O": [0.73, 0.91, 0.96]}, "contacts_from_the_film_to_the_electrode": [{"pair": "Zr–O", "per_nm2": 7.6, "shortest_and_mean_A": [2.0, 2.15]}, {"pair": "O–Ir", "per_nm2": 3.8, "shortest_and_mean_A": [2.0, 2.04]}, {"pair": "Hf–O", "per_nm2": 6.3, "shortest_and_mean_A": [2.06, 2.16]}, {"pair": "Hf–Ir", "per_nm2": 8.8, "shortest_and_mean_A": [2.62, 3.15]}, {"pair": "Zr–Ir", "per_nm2": 7.6, "shortest_and_mean_A": [2.78, 3.19]}], "the_film_is_reconstructed_here": "Its atoms under the outermost cations lie up to 0.8 Å from the bulk's sites.", "Bader_charge_of_the_electrode's_nearer_half_e_per_nm2": -5.89, "outermost_non-metals'_mean_Bader_charges_e": {"O": -1.17}, "search": "PET-MAD relaxed 192 structures, and DFT tried 4. In J/m² over the chosen one they had 0.00, 0.11, 0.08, 0.15 in r²SCAN+rVV10, roughly, and 0.00, 0.02, 0.10, 0.11 on PET-MAD."}}, "r²SCAN+rVV10_structure": {"formula": "O153Hf24Zr24Ir30", "cell_A": [[5.245, 0.0, 0.0], [0.005, 15.105, 0.0], [1.881, -1.529, 32.365]], "only_these_atoms_are_printed": "those from 0.7 Å inside the outermost cations' planes to 3.7 Å outside", "atoms_x_y_z_A": "O 0.98 12.50 -3.68; O 4.41 7.50 -3.64; O 0.88 4.96 -3.59; O 2.67 2.43 -3.54; O 4.53 15.02 -3.52; Ir 1.17 10.76 -2.81; Ir 2.82 8.27 -2.80; Ir 4.57 5.77 -2.72; Ir 1.07 3.22 -2.67; Ir 4.74 13.25 -2.65; Ir 2.94 0.69 -2.64; O 1.21 9.04 -1.85; O 2.93 6.52 -1.82; O 4.88 11.42 -1.79; O 4.69 4.02 -1.75; O 1.39 1.48 -1.63; O 2.29 11.49 -1.50; O 3.33 14.14 -1.47; O 0.27 6.49 -1.23; O 3.80 8.96 -1.21; O 0.68 13.81 -1.16; O 3.96 1.48 -1.15; O 1.89 4.04 -1.05; Hf 5.10 10.07 -0.08; Zr 2.37 12.77 -0.04; Hf 5.00 0.08 -0.01; Zr 2.83 7.61 0.01; Hf 0.27 4.87 0.03; Zr 2.53 2.43 0.08; Hf 5.19 12.54 17.46; Zr 2.29 10.09 17.57; Zr 2.60 14.79 17.74; Zr 2.33 5.16 17.77; Hf 0.05 7.66 17.88; Hf 5.25 2.45 17.98; O 0.50 10.85 18.46; O 3.85 6.26 18.46; O 1.68 1.30 18.51; O 3.73 13.39 18.64; O 1.82 8.39 18.69; O 4.29 0.90 18.94; O 1.08 13.49 19.02; O 1.02 5.91 19.18; O 2.97 10.87 19.31; Ir 1.06 3.99 19.96; Ir 2.81 1.86 20.09; Ir 4.72 14.28 20.14; Ir 1.31 11.70 20.16; Ir 3.06 9.03 20.22; Ir 4.66 6.76 20.27; O 3.10 15.01 20.96; O 4.76 4.84 20.99; O 4.95 12.51 21.00; O 1.23 2.40 21.01; O 1.41 9.96 21.05; O 3.06 7.35 21.13"}}, "polarised_downwards": {"outcome": "It stays polar, with 83% of the bulk's polarisation across its middle.", "between_the_outermost_cation_planes_A": 17.78, "barriers_at_the_bottom_and_top_eV": {"HSE06's edges on r²SCAN+rVV10's line-up": {"for_electrons": [1.87, 2.83], "for_holes": [3.87, 2.92]}, "r²SCAN+rVV10": {"for_electrons": [1.45, 2.41], "for_holes": [3.14, 2.18]}, "PBEsol": {"for_electrons": [1.1, 2.01], "for_holes": [2.92, 2.0]}, "LDA": {"for_electrons": [1.05, 1.98], "for_holes": [2.91, 1.99]}, "RPBE": {"for_electrons": [1.2, 2.11], "for_holes": [2.93, 2.03]}, "TASK": {"for_electrons": [1.89, 2.87], "for_holes": [3.43, 2.45]}, "PBEsol_on_a_finer_k-mesh": {"for_electrons": [1.09, 2.01], "for_holes": [2.93, 2.01]}, "r²SCAN+rVV10_with_spin": {"for_electrons": [1.43, 2.41], "for_holes": [3.15, 2.18]}}, "upward_field_in_the_film_MV_per_cm": {"r²SCAN+rVV10": 5.4, "PBEsol": 5.2, "LDA": 5.2, "RPBE": 5.1, "TASK": 5.5}, "r²SCAN+rVV10_in_the_middle": {"upward_polarisation_of_its_structure_at_no_field_uC_per_cm2": -45.6, "upward_displacement_field_uC_per_cm2": -43.1, "strain_across_the_film_percent": 0.2}, "r²SCAN+rVV10_cation_planes_from_the_bottom": {"height_A": [0.0, 2.46, 5.02, 7.55, 10.09, 12.62, 15.16, 17.78], "cations'_offset_above_their_layer's_anions_A": [null, -0.23, -0.24, -0.25, -0.25, -0.24, -0.29, null], "that_offset_in_the_bulk_A": [-0.29, -0.29, -0.29, -0.29, -0.29, -0.29, -0.29, -0.29], "states_at_the_Fermi_level_per_eV_and_cation": [0.043, 0.0026, 0.00016, 1.3e-05, 1.4e-05, 0.00018, 0.0028, 0.053], "nearest_phase_of_each_pair_of_neighbouring_layers": ["polar downwards, but distorted", "polar downwards", "polar downwards", "polar downwards", "polar downwards", "polar downwards", "polar downwards"], "cations'_mean_Bader_charge_e": [2.62, 2.66, 2.67, 2.67, 2.67, 2.67, 2.66, 2.6]}, "r²SCAN+rVV10_interfaces": {"bottom": {"outermost_cations_to_the_electrode's_first_plane_A": 1.49, "that_plane's_buckling_A": 0.51, "outermost_non-metals'_heights_beyond_those_cations_A": {"O": [0.74, 0.76, 0.84, 0.95, 0.99, 1.23]}, "contacts_from_the_film_to_the_electrode": [{"pair": "O–Ir", "per_nm2": 7.6, "shortest_and_mean_A": [1.91, 2.03]}, {"pair": "Hf–O", "per_nm2": 5.0, "shortest_and_mean_A": [2.02, 2.11]}, {"pair": "Zr–O", "per_nm2": 6.3, "shortest_and_mean_A": [2.02, 2.18]}, {"pair": "Hf–Ir", "per_nm2": 6.3, "shortest_and_mean_A": [2.67, 3.23]}, {"pair": "Zr–Ir", "per_nm2": 7.6, "shortest_and_mean_A": [2.91, 3.22]}], "the_film_is_reconstructed_here": "Its atoms under the outermost cations lie up to 0.7 Å from the bulk's sites.", "Bader_charge_of_the_electrode's_nearer_half_e_per_nm2": -2.48, "outermost_non-metals'_mean_Bader_charges_e": {"O": -1.15}, "search": "PET-MAD relaxed 192 structures, and DFT tried 4. In J/m² over the chosen one they had 0.00, 0.01, 0.07, 0.22 in r²SCAN+rVV10, roughly, and 0.00, 0.00, 0.04, 0.33 on PET-MAD."}, "top": {"outermost_cations_to_the_electrode's_first_plane_A": 1.49, "that_plane's_buckling_A": 0.23, "outermost_non-metals'_heights_beyond_those_cations_A": {"O": [0.99, 1.04, 1.05]}, "contacts_from_the_film_to_the_electrode": [{"pair": "O–Ir", "per_nm2": 5.0, "shortest_and_mean_A": [1.97, 2.02]}, {"pair": "Zr–O", "per_nm2": 6.3, "shortest_and_mean_A": [2.05, 2.31]}, {"pair": "Hf–O", "per_nm2": 5.0, "shortest_and_mean_A": [2.1, 2.13]}, {"pair": "Hf–Ir", "per_nm2": 7.6, "shortest_and_mean_A": [2.76, 3.29]}, {"pair": "Zr–Ir", "per_nm2": 8.8, "shortest_and_mean_A": [2.81, 3.25]}], "the_film_is_reconstructed_here": "Its atoms under the outermost cations lie up to 1.5 Å from the bulk's sites.", "Bader_charge_of_the_electrode's_nearer_half_e_per_nm2": -3.55, "outermost_non-metals'_mean_Bader_charges_e": {"O": -1.14}, "search": "PET-MAD relaxed 192 structures, and DFT tried 4. In J/m² over the chosen one they had 0.03, 0.05, 0.04, 0.00 in r²SCAN+rVV10, roughly, and -0.07, -0.01, -0.01, 0.00 on PET-MAD."}}, "r²SCAN+rVV10_structure": {"formula": "O153Hf24Zr24Ir30", "cell_A": [[5.245, 0.0, 0.0], [0.005, 15.105, 0.0], [0.368, 3.918, 32.321]], "only_these_atoms_are_printed": "those from 0.7 Å inside the outermost cations' planes to 3.7 Å outside", "atoms_x_y_z_A": "O 3.93 7.42 -3.49; O 0.46 4.97 -3.49; O 2.17 2.49 -3.46; O 3.93 15.04 -3.41; O 0.39 12.51 -3.38; O 2.23 10.01 -3.32; Ir 4.12 5.68 -2.62; Ir 0.56 3.22 -2.62; Ir 2.32 0.72 -2.59; Ir 4.02 13.28 -2.50; Ir 0.59 10.76 -2.49; Ir 2.42 8.19 -2.48; O 0.66 1.39 -1.74; O 2.34 14.04 -1.62; O 2.53 6.36 -1.59; O 4.12 3.94 -1.40; O 4.21 11.51 -1.34; O 5.21 6.41 -1.23; O 1.01 9.12 -1.23; O 3.32 1.49 -0.99; O 1.54 11.66 -0.95; O 3.58 8.70 -0.84; O 1.33 3.71 -0.76; O 4.72 14.16 -0.74; Hf 5.05 2.37 -0.20; Zr 2.72 4.98 -0.13; Zr 2.64 10.25 -0.05; Hf 0.04 7.79 0.06; Zr 2.90 14.96 0.12; Hf 0.06 12.51 0.20; Zr 2.69 12.66 17.57; Hf 0.00 0.27 17.60; Hf 5.07 4.98 17.75; Hf 0.28 10.26 17.83; Zr 2.60 2.40 17.84; Zr 3.13 7.82 18.08; O 1.51 4.01 18.46; O 3.71 1.04 18.77; O 1.67 11.40 18.81; O 4.85 6.58 18.83; O 4.12 3.69 19.15; O 0.99 1.28 19.20; O 4.23 11.28 19.21; O 2.37 6.38 19.32; O 2.63 13.76 19.36; O 0.71 8.90 19.39; Ir 4.18 9.45 20.10; Ir 2.58 4.57 20.21; Ir 1.02 14.56 20.25; Ir 4.53 2.02 20.30; Ir 0.81 7.12 20.32; Ir 2.70 12.05 20.36; O 2.85 2.77 21.09; O 2.73 10.25 21.13; O 1.06 12.82 21.13; O 0.99 5.32 21.13; O 4.69 0.27 21.16; O 4.45 7.83 21.17"}}, "notes_on_the_results": {"doubts": ["With the film polarised upwards, the top electrode's plane 1, counted from the film, rearranged, with atoms 1.1 Å (rms) from its crystal's sites."]}, "run_times": ["r²SCAN+rVV10 relaxation of the film's bulk crystal in VASP (12 atoms): 974 s on 32 vCPUs (AMD EPYC).", "r²SCAN+rVV10, PBEsol, LDA, RPBE, TASK band edges of the film's bulk crystal in VASP (12 atoms): 110 s on 32 vCPUs (AMD EPYC).", "HSE06 band edges of the film's bulk crystal in VASP (12 atoms): 2,856 s on 32 vCPUs (AMD EPYC).", "r²SCAN+rVV10 Berry phases and PBEsol optical permittivity of the film's bulk crystal in VASP (12 atoms): 1,084 s on 32 vCPUs (AMD EPYC).", "r²SCAN+rVV10 relaxation of an electrode's bulk crystal in VASP (6 atoms): 997 s on 16 vCPUs (AMD EPYC).", "r²SCAN+rVV10 relaxation and single points of a molecule in VASP (2 atoms): 313 s on 16 vCPUs (AMD EPYC).", "search for an interface's structure with the learned potential PET-MAD, 4 runs (159 to 162 atoms): 806 to 1,200 s each on 32 vCPUs (AMD EPYC, Intel Xeon).", "first relaxation of a capacitor with the learned potential PET-MAD, 18 runs (195 to 234 atoms): 18 to 46 s each on 8 vCPUs (AMD EPYC, Intel Xeon).", "r²SCAN+rVV10 relaxation of a capacitor in VASP, with steps from PET-MAD, 19 runs (195 to 234 atoms): 1,757 to 7,278 s each on 32 vCPUs (AMD EPYC, Intel Xeon).", "r²SCAN+rVV10 single point of a capacitor in VASP, with Bader charges by critic2, 3 runs (231 to 234 atoms): 1,632 to 2,534 s each on 32 vCPUs (AMD EPYC, Intel Xeon).", "PBEsol, LDA, RPBE single points of a capacitor in VASP, 3 runs (231 to 234 atoms): 1,470 to 2,170 s each on 32 vCPUs (AMD EPYC, Intel Xeon).", "PBEsol single point of a capacitor in VASP, 3 runs (231 to 234 atoms): 2,428 to 2,841 s each on 32 vCPUs (AMD EPYC).", "r²SCAN+rVV10 single point of a capacitor with spin in VASP, 3 runs (231 to 234 atoms): 2,411 to 4,870 s each on 32 vCPUs (AMD EPYC).", "tighter r²SCAN+rVV10 single point of a capacitor with spin in VASP, 2 runs (231 to 234 atoms): 6,243 to 7,747 s each on 32 vCPUs (AMD EPYC, Intel Xeon).", "TASK single point of a capacitor in VASP, 3 runs (231 to 234 atoms): 1,748 to 2,510 s each on 32 vCPUs (AMD EPYC, Intel Xeon).", "r²SCAN+rVV10 band edges and Berry phase of a crystal that repeats the film's middle in VASP, 3 runs (12 atoms): 72 to 107 s each on 32 vCPUs (AMD EPYC, Intel Xeon)."]}